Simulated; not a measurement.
{"formula": "CsNpTe2", "space_group": "P6_3/mmc", "property": "Mössbauer parameters", "of": {"nucleus": "237Np"}, "method": {"name": "r²SCAN+rVV10", "program": "dft", "known_error": "In our tests its isomer shifts missed 6 measured ones by 6 mm/s on average, of a range of 92."}, "notes": ["The parameters are for atoms at rest. They are calculated with harder PAW data than usual. Velocities are for the γ ray of 59.54 keV. The coupling is eQVzz, for the ground level's tabulated quadrupole moment Q of +3886 mb (Stone, IAEA, INDC(NDS)-0833, 2021).", "The isomer shift is against NpAl₂, from the density at the nucleus by a straight line that is fitted to the measured shifts of 6 sites. So few sites, of which only one is in a metal, make the known error itself unsure. The one of Np(VI) was missed by 16 mm/s when it was left out of the fit. We haven't compared this nucleus's calculated couplings with measured ones.", "Spin–orbit coupling is left out, which can move the gradients at and beside Np and Te. In our tests it moved some heavy elements' by next to nothing, and Bi's in Bi₂Se₃ by over half.", "The gradients are those of the magnetic state, whose order, uneven filling of the orbitals or slight distortion can give a site a gradient or an asymmetry that the structure's symmetry forbids.", "The remaining notes are on the crystal's structure and ground state.", "A partly filled 5f shell has several states in r²SCAN, and a calculation can end in one that is up to 0.1 eV per atom above the lowest, with another gap and another ranking of the magnetic orders.", "The ground state's moments on neptunium are the spins alone, without the orbital moments that spin–orbit coupling brings. The real moments on neptunium, and their order, may be quite different, or they may vanish.", "With moments on an open 5f shell, the gap in r²SCAN+rVV10 was typically one to two thirds of HSE06's in our tests, both without spin–orbit coupling, which may narrow them.", "With spin–orbit coupling a gap in r²SCAN+rVV10 is usually too narrow, so it needn't be nearer the real one than the gap without.", "r²SCAN+rVV10 can choose the wrong magnetic order, or give one to a crystal that really has none."], "caution": "The crystal's structure or ground state is in some doubt; see the notes after the results.", "structure": {"cell": {"a": 4.619, "c": 17.724}, "sites": [["Cs", "2c", "1/3", "2/3", 0.25], ["Np", "2a", 0, 0, 0], ["Te", "4f", "1/3", "2/3", 0.5979]], "relaxed_in": "r²SCAN+rVV10", "starting_structure": "a calculated one from the Alexandria database"}, "values": {"sites": {"Np": {"isomer_shift_mm_per_s": 25, "quadrupole_coupling_mm_per_s": null}}}, "ground_state": {"method": "r²SCAN+rVV10", "program": "dft", "energy_above_hull_meV_per_atom": 0, "magnetic_order": "ferromagnetic", "kind_of_order_is_decided_in_this_method": false}, "notes_on_the_results": {"notes": ["At Np the calculation gives a quadrupole coupling eQVzz of +8.14 mm/s, from Vzz = +4.16 at 46° to its shortest bond (to Te) and η = 0.40, with Vzz in 10²¹ V/m².", "No quadrupole coupling is given as a value, since the f shell may be partly filled, and this calculation can't be relied on for which of its orbitals are filled.", "No hyperfine field is given, since at Np it usually comes mostly from the 5f electrons' orbital moment, which needs spin–orbit coupling.", "The remaining notes are on the crystal's structure and ground state.", "The magnetic order is undecided, since the lowest states are too close to rank with confidence.", "A distortion to a lower symmetry shifts atoms by up to 0.02 Å, which is averaged out in the structure that is given."]}, "run_times": {"this_property": ["r²SCAN+rVV10 single point with electric field gradients (8 atoms, 128 k-points, spin-polarised, 800 eV cutoff): 4.5 min on 16 vCPUs (Intel Xeon)."]}}